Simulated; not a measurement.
{"series": "A radical breaks one of a surface atom's bonds (the etchant: Cl; the surface: Si(100)-(2×1), with one Cl on each dimer atom; the site: 1; the bond: to *Si (a back bond); the atom's end groups: Cl; the atom's bonds to the solid: 3; the atom that the radical attacks: the reacting one)", "what_changes": "the dopant", "about": "These values are gathered from the members' own records, and the series may have further members that aren't given here. A pair of members is compared in the methods that have both. The methods disagree on it if two put it in opposite orders, each by more than any stated margin, and it's otherwise too close to tell if one is within that margin. Signs are counted likewise. A percentage is null where the mean size is within the margin. Agreement between methods doesn't show that they're right.", "quantities": [{"quantity": "the adsorption energy, in eV", "methods_and_checks": [{"for": ["P"], "about": "Plane-wave PAW DFT on slabs in the DFT code, with no zero-point terms. A learned potential proposed the structures, r²SCAN+rVV10 converged them, and any other method is a single point on those. For five abstractions of H from silanes and germane by H or Br atoms in the gas, whose measured activation energies are 0.03 to 0.22 eV, r²SCAN+rVV10 and HSE06-D3(BJ) gave no barrier, and CCSD(T) on r²SCAN+rVV10's paths was 67% too low, so all missed our mark. The highest step of one atom's removal didn't predict the measured activation energies of eight whole etches of Si and SiO₂, and missed our mark. Three of those, all by halogens or their atoms, had a stage for which no path to a stable product was found, and the other five were off by 0.8 eV on average (about 80%). RPBE has no dispersion term, so can put a state that dispersion binds, as it does a large adsorbed molecule, far too high. The methods' agreement is therefore also counted without it. One dopant atom in so small a slab is very heavy doping (about 2% of its Si atoms), with no depletion layer. Where its carrier leaves the band for the reacting site, the k-mesh is coarse: in the DFT code a finer one lowered two such barriers on B-doped Si by 0.09 eV (6%)."}, {"for": ["none"], "about": "Plane-wave PAW DFT on slabs in the DFT code, with no zero-point terms. A learned potential proposed the structures, r²SCAN+rVV10 converged them, and any other method is a single point on those. For five abstractions of H from silanes and germane by H or Br atoms in the gas, whose measured activation energies are 0.03 to 0.22 eV, r²SCAN+rVV10 and HSE06-D3(BJ) gave no barrier, and CCSD(T) on r²SCAN+rVV10's paths was 67% too low, so all missed our mark. The highest step of one atom's removal didn't predict the measured activation energies of eight whole etches of Si and SiO₂, and missed our mark. Three of those, all by halogens or their atoms, had a stage for which no path to a stable product was found, and the other five were off by 0.8 eV on average (about 80%). RPBE has no dispersion term, so can put a state that dispersion binds, as it does a large adsorbed molecule, far too high. The methods' agreement is therefore also counted without it. A value “on a cluster” is a hybrid's on the slab, corrected to the named method on a cluster that is cut from it, and so isn't independent of that hybrid's. One dopant atom in so small a slab is very heavy doping (about 2% of its Si atoms), with no depletion layer. Where its carrier leaves the band for the reacting site, the k-mesh is coarse: in the DFT code a finer one lowered two such barriers on B-doped Si by 0.09 eV (6%)."}], "members": [{"member": "P", "note": "Its own record lists a doubt. Here the adsorbed radical has already lost most of its spin, and so is chemically bound.", "r²SCAN+rVV10": -2.59, "HSE06-D3(BJ)": -2.56, "rev-vdW-DF2": -2.64, "RPBE": -1.93}, {"member": "none", "note": "Its own record lists a doubt.", "r²SCAN+rVV10": -0.26, "CCSD(T) on a cluster": -0.11, "rev-vdW-DF2": -0.4, "ωB97M-V on a cluster": -0.11}]}]}